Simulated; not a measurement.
{"formula": "C11H8N2OPbS", "space_group": "P-1", "property": "refractive index and optical absorption", "method": {"name": "r²SCAN+rVV10 by independent particles, moved to HSE06's gap, without excitons, local fields, phonons or spin–orbit coupling", "program": "dft", "known_error": "In our tests on three crystals of molecules or rare-gas atoms the refractive index was 6 to 9% too high, partly because their relaxed cells are denser than the measured ones."}, "notes": ["Local fields, which are strong in a molecule or a molecular ion, would lower the index most along its bonds, and can halve the birefringence, though they hardly changed a carbonate's. If p, d or f levels of Pb form a band edge, spin–orbit coupling mixes them, which can brighten a weak or forbidden transition, though not one that parity forbids, and can shrink the spread between polarisations.", "The onsets rest on HSE06's gap, which is too narrow in such crystals, and leave out excitons, which lower a real edge and so take back much of that error, or reverse it. In our two tests, that gap lay 0.3 and 0.4 eV above the measured edge of absorption.", "Coordinates of k are in the reciprocal axes of the conventional cell.", "The remaining notes are on the crystal's structure and ground state.", "In a crystal of molecules, the gap in r²SCAN+rVV10 was typically 35 to 45% narrower than by G₀W₀ in our tests."], "values": {"refractive_index_at_long_wavelengths": 1.99, "electronic_permittivity": 3.95, "refractive_index_at_589_nm": 2.09, "refractive_index_at_589_nm_by_polarisation": {"at 35° from c": 1.78, "at 28° from b": 2.11, "at 52° from a": 2.33}, "birefringence_at_long_wavelengths": 0.476, "birefringence_at_589_nm": 0.555, "abbe_number": 12, "onset_of_direct_absorption_at_1_per_μm_eV": 3.13, "onset_above_band_gap_eV": 0.04, "onset_of_direct_absorption_at_10_per_μm_eV": 3.38, "direct_absorption_at_589_nm_per_μm": 0, "efficiency_of_an_ideal_solar_cell_0.5_μm_thick_by_direct_absorption_percent": 3.1}, "structure": {"cell": {"a": 7.789, "b": 8.309, "c": 8.972, "alpha": 79.71, "beta": 70.4, "gamma": 84.37}, "sites": [["N", "2i", 0.0837, 0.4898, 0.1978], ["N", "2i", 0.2378, 0.8447, 0.117], ["H", "2i", 0.0581, 0.8419, 0.7805], ["H", "2i", 0.0737, 0.2517, 0.6332], ["H", "2i", 0.0913, 0.8074, 0.4391], ["H", "2i", 0.1006, 0.0602, 0.5661], ["H", "2i", 0.1181, 0.2857, 0.9457], ["H", "2i", 0.3073, 0.1984, 0.3459], ["H", "2i", 0.3718, 0.2542, 0.6838], ["H", "2i", 0.3761, 0.9177, 0.4673], ["Pb", "2i", 0.3647, 0.572, 0.2098], ["C", "2i", 0.0012, 0.147, 0.6294], ["C", "2i", 0.0553, 0.0919, 0.1445], ["C", "2i", 0.0689, 0.5412, 0.7272], ["C", "2i", 0.1017, 0.9313, 0.2051], ["C", "2i", 0.1523, 0.1617, -0.0074], ["C", "2i", 0.2973, 0.0714, 0.8966], ["C", "2i", 0.3349, 0.9098, 0.9658], ["C", "2i", 0.404, 0.1326, 0.7384], ["C", "2i", 0.4188, 0.1243, 0.2782], ["C", "2i", 0.457, 0.9649, 0.3456], ["C", "2i", 0.4789, 0.8095, 0.876], ["O", "2i", 0.4899, 0.3411, 0.0581], ["S", "2i", 0.2792, 0.5846, 0.6287]], "relaxed_in": "r²SCAN+rVV10", "starting_structure": "a measured one from the Crystallography Open Database"}, "ground_state": {"method": "r²SCAN+rVV10", "program": "dft", "energy_above_hull_meV_per_atom": 209, "magnetic_order": "none"}, "notes_on_the_results": {"notes": ["Every transition is moved up by 0.66 eV, which makes the least direct gap 3.13 eV, as in HSE06. The band gap in HSE06 is 3.09 eV, and without phonons nothing is absorbed between the two.", "The transition across r²SCAN+rVV10's least direct gap, at a point near k = (0.14, 0.53, 0.3), is weak: its Kane energy 2|p|²/m is 0.12 eV, as a mean over polarisations. The first transition at that point whose mean Kane energy is 1 eV or more lies 1.38 eV higher.", "Some polarisation reaches 1 per μm at 3.13 eV, and at 3.22 eV all of them do, a spread of 0.09 eV. The first polarisation lies at 28° from b and the last at 30° from c, 90° apart.", "Up to 10 eV, the mean ε₂, smoothed by 0.1 eV, has 5 peaks, of which the lowest in energy and the most prominent are 2.3 at 3.5 eV, 5.3 at 4.6 eV, 3.7 at 6.5 eV and 2.4 at 7.8 eV.", "Sunlight (AM1.5G) offers 1.4 mA/cm² above the band gap of 3.09 eV, of which a film 500 nm thick on a mirror, with no reflection at its front, absorbs 1.2. With only the radiative loss of a perfect absorber with that gap, a film's efficiency would be 3.1%."]}, "run_times": {"this_property": ["HSE06 single point with band energies (48 atoms, 3×3×3 k-mesh, bands at 9 k-points): 73 s on 32 vCPUs (Intel Xeon).", "r²SCAN+rVV10 single point with independent-particle optics (48 atoms, 36 k-points, 18-point k-mesh for the optics, 213 bands, k·p interpolation between the k-points): 82 s on 16 vCPUs (Intel Xeon).", "r²SCAN+rVV10 single point with independent-particle optics (48 atoms, 36 k-points, 1 k-point for the optics, 64 empty bands): 48 s on 16 vCPUs (Intel Xeon).", "Together these used 74 vCPU-minutes."]}}